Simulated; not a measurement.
{"formula": "TaTeS", "space_group": "P2_1/m", "property": "band gap", "method": {"name": "HSE06, without phonons or spin–orbit coupling, but for the values that name the coupling", "program": "dft", "known_error": "In our tests HSE06 closed several narrow gaps, of up to 0.3 eV, and an optical one of 0.75 eV. A zero can also be false where the real crystal has a lower symmetry."}, "notes": ["The calculation keeps the crystal's symmetry, so it could miss a gap that needs orbitals or charges to order, or atoms to pair."], "structure": {"cell": {"a": 6.497, "b": 3.454, "c": 6.242, "beta": 90.78}, "sites": [["Ta", "2e", 0.1878, 0.25, 0.0138], ["Te", "2e", 0.5737, 0.25, 0.2515], ["S", "2e", 0.9127, 0.25, 0.7391]], "relaxed_in": "r²SCAN+rVV10", "starting_structure": "a calculated one from the Alexandria database"}, "values": {"band_gap_eV": 0.0, "band_gap_with_spin_orbit_eV": 0.0}, "ground_state": {"method": "r²SCAN+rVV10", "program": "dft", "energy_above_hull_meV_per_atom": 59, "band_gap_eV": 0.0, "band_gap_with_spin_orbit_eV": 0.0, "magnetic_order": "none"}, "notes_on_the_results": {"notes": ["When HSE06 is made self-consistent with spin–orbit coupling, there is still no gap."]}, "run_times": {"this_property": ["HSE06 single point with band energies (6 atoms, 108 k-points, bands at 9 k-points): 97 s on 16 vCPUs (AMD EPYC).", "HSE06 single point (6 atoms, 108 k-points): 16 s on 16 vCPUs (AMD EPYC 9R45).", "r²SCAN+SOC single point with band energies (6 atoms, 192 k-points, with a search for the band edges over many further k-points): 11 s on 16 vCPUs (AMD EPYC).", "HSE06+SOC single point with band energies (6 atoms, 108 k-points, bands at 3 k-points): 2.5 min on 16 vCPUs (AMD EPYC).", "r²SCAN single point (6 atoms, 72 k-points): 4 s on 4 vCPUs (AMD EPYC 9R45).", "r²SCAN single point (6 atoms, 660 k-points): 20 s on 4 vCPUs (AMD EPYC).", "r²SCAN single point with band energies (6 atoms, 336 k-points, bands at 427 k-points): 8 s on 16 vCPUs (AMD EPYC).", "Together these used 77 vCPU-minutes."]}}